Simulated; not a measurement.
{"formula": "BaIn2TiF8", "space_group": "P2/m", "property": "Bader charges", "method": {"name": "r²SCAN+U (U = 1.4 eV on Ti), with Bader's analysis of the density", "program": "our DFT code", "known_error": "In our tests on over 100 crystals, our DFT code's and VASP's mean charges of an element differed by 0.01 e in the median, and by about 0.3 e at most, in perchlorates, where our DFT code's match a calculation with all the electrons."}, "notes": ["Sites are numbered by element in the order of the structure's list, and are given only where an element's atoms differ by 0.05 e or more.", "A Bader charge is not an oxidation state: in a salt it's usually smaller, and in an alloy it also counts how the atoms share the space.", "Our own script averages the atoms' charges, and gives any maximum of the density on a bond between two like atoms of a non-metal or metalloid to those atoms.", "The remaining notes are on the crystal's structure and ground state.", "In our tests on five chlorides and bromides, the gap in r²SCAN with a U was up to 1.5 eV too narrow. We have tested no fluoride, whose gap may be several eV too narrow."], "structure": {"cell": {"a": 4.598, "b": 7.566, "c": 6.349, "beta": 92.94}, "sites": [["Ba", "1a", 0, 0, 0], ["In", "2l", 0.5, 0.2592, 0.5], ["Ti", "1b", 0, 0.5, 0], ["F", "2m", 0.4822, 0, 0.2495], ["F", "2n", 0.3399, 0.5, 0.166], ["F", "4o", 0.1266, 0.3139, 0.8244]], "relaxed_in": "r²SCAN+U (U = 1.4 eV on Ti)", "starting_structure": "a calculated one from the Alexandria database"}, "values": {"mean_charges_e": {"Ba": 1.75, "In": 0.94, "Ti": 2.57, "F": -0.78}, "charges_of_unlike_sites_e": {"F1": -0.86, "F2": -0.72, "F3": -0.76}, "mean_basin_volumes_Å3": {"Ba": 25.7, "In": 29.6, "Ti": 6.5, "F": 15.8}}, "ground_state": {"method": "r²SCAN+U", "program": "our DFT code", "energy_above_hull_meV_per_atom": 127, "magnetic_order": "none"}, "run_times": {"this_property": ["Our DFT code, r²SCAN+U single point with Bader charges (12 atoms, 180 k-points): 36 s on 4 vCPUs (Intel Xeon)."]}}